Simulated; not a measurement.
{"formula": "Pt2AuZn", "space_group": "P4/mmm", "property": "Bader charges", "method": {"name": "r²SCAN, with Bader's analysis of the density", "program": "our DFT code", "known_error": "In our tests on over 100 crystals, our DFT code's and VASP's mean charges of an element differed by 0.01 e in the median, and by about 0.3 e at most, in perchlorates, where our DFT code's match a calculation with all the electrons."}, "notes": ["A Bader charge is not an oxidation state: in a salt it's usually smaller, and in an alloy it also counts how the atoms share the space.", "Our own script averages the atoms' charges, and gives any maximum of the density on a bond between two like atoms of a non-metal or metalloid to those atoms.", "Electrons between the atoms, as in an electride, count as an atom's unless the density has a maximum there.", "The values leave out spin–orbit coupling."], "values": {"mean_charges_e": {"Pt": -0.36, "Au": 0.03, "Zn": 0.69}, "mean_basin_volumes_Å3": {"Pt": 17.4, "Au": 16.5, "Zn": 9.8}}, "structure": {"cell": {"a": 2.851, "c": 7.505}, "sites": [["Pt", "2g", 0, 0, 0.2747], ["Au", "1c", 0.5, 0.5, 0], ["Zn", "1d", 0.5, 0.5, 0.5]], "relaxed_in": "r²SCAN", "starting_structure": "a calculated one, made by putting other elements into a structure from the Materials Project or the Crystallography Open Database and relaxing it with the learned potential PET-OMat"}, "ground_state": {"method": "r²SCAN", "program": "our DFT code", "energy_above_hull_meV_per_atom": 34, "magnetic_order": "none"}, "run_times": {"this_property": ["Our DFT code, r²SCAN single point with Bader charges (4 atoms, 3,468 k-points): 24 s on 4 vCPUs (AMD EPYC)."]}}